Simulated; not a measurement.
{"formula": "CaIrGe3", "space_group": "I4mm", "property": "electron–phonon coupling and superconductivity", "method": {"name": "Harmonic phonons and their coupling to the electrons by linear response in PBEsol, with spin–orbit coupling, and then the isotropic Eliashberg equations, with an assumed μ* of 0.13, the conventional value (arXiv:cond-mat/9604124), which we take at the phonons' root mean square energy", "program": "dft", "known_error": "In our tests on 11 heavy superconductors it gave 0.4 to 3.4 times the measured transition temperatures, and typically 0.8 times."}, "notes": ["The mesh of phonons stands for a supercell 12 Å wide. The electrons' smearing of 0.4 eV, with which the phonons were calculated, can hide a weak charge-density wave. For the sums over the Fermi surface, the phonons and their coupling were interpolated onto a much denser mesh.", "Our own script gets the gap at 0 K, which is Δ and not 2Δ, from the isotropic transition by Mitrović's fit, the coherence length from that gap, and the penetration depth from λ and the plasma energy, as means over directions for a crystal without defects.", "It's in PBEsol since we don't run r²SCAN's linear response with spin–orbit coupling."], "caution": "Some of these results are doubtful; see the notes after them.", "structure": {"cell": {"a": 4.413, "c": 10.004}, "sites": [["Ca", "2a", 0, 0, 0], ["Ir", "2a", 0, 0, 0.3511], ["Ge", "2a", 0, 0, 0.5877], ["Ge", "4b", 0, 0.5, 0.245]], "relaxed_in": "r²SCAN", "starting_structure": "a calculated one, made by putting other elements into a structure from the Materials Project or the Crystallography Open Database and relaxing it with the learned potential PET-OMat"}, "values": {"electron_phonon_coupling_lambda": 0.47, "lambda_by_the_element_that_moves": {"Ca": 0.08, "Ir": 0.12, "Ge": 0.27}, "three_lowest_branches_share_of_lambda_percent": 41, "most_strongly_coupled_share_of_the_zone_that_gives_half_of_lambda_percent": 46, "superconducting_temperature_K": 0.67, "superconducting_temperature_at_other_mu_star_K": {"0.10": 1.2, "0.16": 0.31}, "superconducting_temperature_anisotropic_K": 0.68, "superconducting_temperature_by_mcmillans_formula_K": 0.78, "superconducting_temperature_by_allen_and_dynes_formula_K": 0.8, "superconducting_gap_meV": 0.1, "london_penetration_depth_nm": 60, "coherence_length_nm": 830, "sommerfeld_coefficient_with_phonon_enhancement_mJ_per_K2_per_mol_of_formula_units": 5.8, "states_of_both_spins_at_fermi_level_per_eV_per_atom": 0.33, "plasma_energy_eV": 4.0, "root_mean_square_fermi_speed_1e6_m_per_s": 0.59, "coupling_weighted_logarithmic_mean_phonon_energy_meV": 13, "coupling_weighted_root_mean_square_phonon_energy_meV": 16, "lambda_times_mean_square_phonon_energy_meV2": 120, "phonon_energy_below_which_half_of_lambda_lies_meV": 13, "highest_phonon_energy_meV": 34}, "ground_state": {"method": "r²SCAN", "program": "dft", "energy_above_hull_meV_per_atom": 1, "magnetic_order": "none"}, "notes_on_the_results": {"notes": ["The values aren't for the structure given, but for the one to which it relaxes again in PBEsol without spin–orbit coupling, where its volume is 1.3% smaller.", "The anisotropic transition temperature is from equations that let the gap vary over the Fermi surface, and follow the density of states away from the Fermi level. At a quarter of that temperature, the middle 90% of the states at the Fermi level have gaps of 0.086 to 0.117 meV, a spread of 30% of their mean. With a transition under 1 K, that spread is unsure, and isn't among the values.", "With an eighth of the points on the mesh for the Fermi surface, λ comes out within 1%, and the transition within 0.1 K. The full mesh's density of states is within 3% of the converged one. The phonons' own mesh wasn't refined. At q = (0.5, 0, 0.5) in the reciprocal axes of the cell that is given, where a distortion would double the primitive cell, the phonons are merely interpolated, so an instability there could be missed."]}, "run_times": {"this_property": ["PBEsol single point, 2 runs (5 atoms): 3 s (5×5×5 k-mesh) and 7 s (972 k-points) on 4 vCPUs (AMD EPYC).", "PBEsol relaxation (5 atoms, 400 k-points, 5 steps): 8 s on 4 vCPUs (AMD EPYC).", "PBEsol+SOC DFPT electron–phonon coupling with its ground state, Boltzmann resistivity and Eliashberg equations (5 atoms, 432 k-points, 16-point q-mesh, 8,192-point fine k- and q-mesh): 70 min on 60 vCPUs (Intel Xeon).", "Together these used 70 vCPU-hours."]}}